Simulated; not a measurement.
{"formula": "Ca4RhAg2", "space_group": "R-3m", "property": "optical response and colour of a metal", "method": {"name": "r²SCAN", "program": "dft", "known_error": "In our tests on 21 metals, its reflectance near 633 nm missed the measured one by 4 percentage points in the median, but by 19 to 28 in copper, TiN and AuAl₂, and in an earlier test by 38 in VN."}, "notes": ["The spectrum is that of independent particles, without local fields or spin–orbit coupling. The free electrons' damping isn't calculated, but taken as 0.1 eV. The transitions between bands are smeared by 0.1 eV, and their lifetimes, which would smooth peaks and dips, are left out.", "A reflectance is a flat surface's at normal incidence, and the colour is that of its mirror reflection in daylight. They and ε are means over polarisations. The film is free-standing and has that mean ε, and the sunlight is AM1.5G. The sphere is far smaller than the wavelength, and a value for a range is a mean over photon energy. The dip is the lowest clear local minimum from 390 to 750 nm, and its place is only rough.", "r²SCAN puts the filled d bands of Ag too high, so any transitions from them begin too low, in a true metal by some tenths of an eV.", "The lowest plasmon is taken as the first energy at which ε₁ rises through zero with an ε₂ under 2, or under 5 if that zero is sharp. The strongest peak of energy loss can lie far higher. Over 8 eV ε₁ often grazes zero, so the plasmon can be many eV wide, and another zero could have counted. Its energy hasn't been tested against measurement."], "structure": {"cell": {"a": 5.063, "c": 25.037}, "sites": [["Ca", "6c", 0, 0, 0.1207], ["Ca", "6c", 0, 0, 0.371], ["Rh", "3a", 0, 0, 0], ["Ag", "6c", 0, 0, 0.2513]], "relaxed_in": "r²SCAN", "starting_structure": "a calculated one from the Alexandria database"}, "values": {"unscreened_plasma_energy_of_free_electrons_eV": 3.28, "polarisation_of_plasmon_and_onset": "none, as they are those of the mean ε", "lowest_plasmon_eV": 8.08, "interband_onset_eV": null, "reflectance_percent": {"450 nm": 66, "550 nm": 65, "633 nm": 65, "650 nm": 65}, "permittivity_at_633_nm": {"ε1": -9.0, "ε2": 11}, "dip_in_reflectance": {"wavelength_nm": 580, "reflectance_percent": 64}, "interband_ε2": {"0.5 eV": 80, "0.75 eV": 75, "1 eV": 33, "1.25 eV": 17, "1.5 eV": 15, "2 eV": 11, "3 eV": 3.0, "5 eV": 4.5}, "plasmonic_quality_−ε1/ε2_at_633_nm": 0.81, "colour_CIELAB": {"L*": 85, "a*": -3, "b*": 1, "C*": 3}, "sunlight_absorbed_by_an_opaque_piece_percent": 33, "daylight_through_a_10_nm_film_percent": 40, "width_of_hyperbolic_range_eV": 0.0, "absorption_of_a_small_sphere_in_water_um2_per_um3": {"400 to 700 nm": 46, "700 to 1350 nm": 6.3}, "mean_interband_ε2_from_800_to_2500_nm": 42}, "ground_state": {"method": "r²SCAN", "program": "dft", "energy_above_hull_meV_per_atom": 73, "magnetic_order": "none"}, "notes_on_the_results": {"notes": ["The free electrons' plasma energy is 3.28 eV (3.2 across c and 3.3 along c). The mean ε₁ first rises through zero at 0.44 eV, but with an ε₂ of 89 that is too damped to count as a plasmon. The lowest zero that is sharp, or has little loss, is the plasmon at 8.08 eV.", "Up to 8 eV, the mean ε₂ of the transitions between bands has local peaks of 89 at 0.6 eV, 4.3 at 4.0 eV and 4.8 at 5.3 eV. It is already over 1 at 0.3 eV, the lowest energy that is looked at, so no onset is given. A clear window, in which it stays under 1 just above the plasmon, is looked for only where the plasmon lies under 5 eV.", "At 633 nm, depending on the polarisation, it reflects 66% across c and 61% along c, a contrast of 5 points.", "Between 0.5 and 5 eV, a small sphere of it in water absorbs with its most prominent peak at 2.84 eV, where its cross-section for each volume is 112 μm² per μm³ and ε is −3.9 + 2.5i for the polarisation that absorbs most. The sphere's plasmon needs ε₁ near −3.5 and a small ε₂.", "From 0.39 eV to 0.60 eV, ε₁ is negative for one polarisation and positive for another, and that is the widest of several such stretches. But to count as hyperbolic it has to be larger in size than ε₂ in both, and no such range is 0.05 eV wide. Within that stretch it comes nearest at 0.49 eV, where ε is 11 + 90i across c and −10 + 85i along c."]}, "run_times": {"this_property": ["r²SCAN single point with independent-particle optics (7 atoms, 392 k-points, 126 bands, k·p interpolation between the k-points): 69 s on 4 vCPUs (AMD EPYC)."]}}